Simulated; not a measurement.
{"formula": "LaBr2", "space_group": "P6_3/mmc", "property": "refractive index and optical absorption", "method": {"name": "r²SCAN+rVV10 by independent particles, moved to HSE06's gap, without excitons, local fields, phonons or spin–orbit coupling", "program": "dft", "known_error": "We have no test on magnets, and in our tests on 54 other crystals with direct gaps over 1.2 eV, it missed the refractive index measured below the gap by 3% on average."}, "notes": ["In a magnet one shift for all transitions is crude, and those within an ion's own shell, which colour many such crystals, are missing. Local fields would lower the index and the absorption most for light polarised perpendicular to its layers. In our tests on four layered semiconductors, that index less the one within the layers was 0.2 to 0.6 too high, so a large birefringence may be half the real one, and a small one many times too small or of the wrong sign. r²SCAN+rVV10 misplaces the f levels of La, so the transitions from or to them are unreliable.", "The onsets share the error of HSE06's gap. We have no test on such magnets, and in our tests on 44 magnetic insulators of 3d metals HSE06 missed the measured gap by 0.7 eV on average.", "The remaining notes are on the crystal's structure and ground state.", "r²SCAN+rVV10 can choose the wrong magnetic order, or give one to a crystal that really has none."], "caution": "The crystal's structure or ground state is in some doubt; see the notes after the results.", "values": {"refractive_index_at_long_wavelengths": 2.33, "electronic_permittivity": 5.46, "refractive_index_at_589_nm": 3.39, "refractive_index_at_589_nm_by_polarisation": {"across c": 3.94, "along c": 2.28}, "birefringence_at_long_wavelengths": 0.419, "birefringence_at_589_nm": 1.655, "abbe_number": null, "onset_of_direct_absorption_at_1_per_μm_eV": 1.75, "onset_above_band_gap_eV": 0.58, "onset_of_direct_absorption_at_10_per_μm_eV": 1.81, "direct_absorption_at_589_nm_per_μm": 11, "efficiency_of_an_ideal_solar_cell_0.5_μm_thick_by_direct_absorption_percent": 17.0}, "structure": {"cell": {"a": 4.094, "c": 13.86}, "sites": [["La", "2b", 0, 0, 0.25], ["Br", "4f", "1/3", "2/3", 0.1109]], "relaxed_in": "r²SCAN+rVV10", "starting_structure": "a measured one from the Crystallography Open Database"}, "ground_state": {"method": "r²SCAN+rVV10", "program": "dft", "energy_above_hull_meV_per_atom": 19, "magnetic_order": "antiferromagnetic", "kind_of_order_is_decided_in_this_method": false}, "notes_on_the_results": {"notes": ["Every transition is moved up by 0.40 eV, which makes the least direct gap 1.66 eV, as in HSE06. The band gap in HSE06 is 1.17 eV, and without phonons nothing is absorbed between the two.", "The transition across r²SCAN+rVV10's least direct gap, at L, is forbidden or nearly so: its Kane energy 2|p|²/m is under 0.01 eV. No transition at that point up to 3.0 eV higher has a mean Kane energy of 1 eV.", "The polarisations' onsets lie close together: their spread, from where one reaches 1 per μm to where all do, is 0.01 eV.", "Up to 9 eV, the mean ε₂, smoothed, has peaks of 7.1 at 2.2 eV, 4.2 at 3.5 eV and 9.6 at 8.1 eV.", "Light of 589 nm lies above the direct gap, so the index there is the real part of a complex one, which we haven't tested and which can change fast with the wavelength. The mean index doesn't rise from 656 nm to 486, where it is 2.76 and 1.67, so it has no Abbe number.", "The mean indices, the absorption, its onsets and the efficiency are from n and k averaged over the three principal polarisations, whose permittivities are the eigenvalues of the complex tensor. The electronic permittivity is the mean of those eigenvalues in the static limit, and so needn't be the mean index squared. At 589 nm the three polarisations have indices of 2.28, 3.94 and 3.94, and coefficients 4πk/λ of 0.11, 17 and 17 per μm. Where the polarisations differ much, a real film or powder can be far from their mean, depending on its grains' size and orientation.", "Sunlight (AM1.5G) offers 41.5 mA/cm² above the band gap of 1.17 eV, of which a film 500 nm thick on a mirror, with no reflection at its front, absorbs 21.5 by direct transitions. With only the radiative loss of a perfect absorber with that gap, a film's efficiency would be 17.0%. With so indirect a gap a real film also absorbs with a phonon's help, as silicon does, and could be far more efficient.", "The remaining notes are on the crystal's structure and ground state.", "The magnetic order is undecided, since the lowest states are too close to rank with confidence.", "The gap depends on the order: in r²SCAN+rVV10 and on the same k-points, another state, with a net moment of 1.0 μB per formula unit, has a gap that is 0.08 eV narrower.", "At its size, the gap in r²SCAN+rVV10 is typically 20 to 40% too narrow, by our tests, and can be under half the real one."]}, "run_times": {"this_property": ["HSE06 single point with band energies (6 atoms, 50 k-points, bands at 4 k-points, spin-polarised): 30 s on 16 vCPUs (AMD EPYC).", "r²SCAN+rVV10 single point with independent-particle optics, 2 runs (6 atoms, 243 k-points, spin-polarised): 61 s (1 k-point for the optics, 35 empty bands) and 5.8 min (60 empty bands) on 4 vCPUs (AMD EPYC).", "Together these used 35 vCPU-minutes."]}}